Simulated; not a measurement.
{"formula": "SrTcCl6", "space_group": "R-3", "property": "effective masses", "method": {"name": "r²SCAN+rVV10 without spin–orbit coupling or phonons, as the bare bands' conductivity masses, averaged over each edge's carriers at 300 K", "program": "The DFT code and BoltzTraP2 26.3.1"}, "notes": ["A carrier's mass is the harmonic mean over directions.", "The distance to the next band is the least at one k-point, among the states within 0.1 eV of the edge.", "The masses are averaged over magnetic domains.", "The moments are held in their order, which a real crystal may have lost at 300 K. Another order, even of nearly the same energy, can halve or double a heavy mass.", "The remaining notes are on the crystal's structure and ground state.", "Without a U, the gap in r²SCAN+rVV10 of a compound with moments on an open d shell can be several times too narrow.", "r²SCAN+rVV10 can choose the wrong magnetic order, or give one to a crystal that really has none."], "caution": "Some of these results are doubtful; see the notes after them.", "structure": {"cell": {"a": 6.369, "c": 17.819}, "sites": [["Sr", "3a", 0, 0, 0], ["Tc", "3b", 0, 0, 0.5], ["Cl", "18f", 0.0105, 0.3861, 0.0909]], "relaxed_in": "r²SCAN+rVV10", "starting_structure": "a calculated one from the Alexandria database"}, "values": {"electron_mass_mₑ": 6.0, "electron_masses_by_direction_mₑ": {"in the ab plane": 6.5, "along c": 5.3}, "electron_density_of_states_mass_mₑ": 6.0, "effective_density_of_conduction_states_at_300_K_per_cm3": 3.7e+20, "distance_to_the_next_conduction_band_of_its_spin_eV": 0.01, "hole_mass_mₑ": 5.1, "hole_masses_by_direction_mₑ": {"in the ab plane": 5.2, "along c": 4.9}, "hole_density_of_states_mass_mₑ": 5.1, "effective_density_of_valence_states_at_300_K_per_cm3": 2.9e+20, "distance_to_the_next_valence_band_of_its_spin_eV": 0.03}, "ground_state": {"method": "r²SCAN+rVV10", "program": "dft", "energy_above_hull_meV_per_atom": 25, "magnetic_order": "antiferromagnetic"}, "notes_on_the_results": {"notes": ["The magnetic cell is twice as large as the crystal's primitive cell. That folds the bands, so the next band can be the same one, brought from another wavevector."], "on_the_method": {"known_error": "We have no test on magnets or on bands as narrow as its electrons' and holes', whose masses depend strongly on the functional, and whose real carriers often hop as small polarons."}}, "run_times": {"this_property": ["r²SCAN+rVV10 single point with band energies, 5 runs (16 atoms, 108 k-points, spin-polarised): from 58 s (bands at 71 k-points) to 94 s (bands at 320 k-points) on 16 vCPUs (Intel Xeon), summing to 6.1 min.", "BoltzTraP2, band interpolation and Boltzmann transport (16 atoms, 12 bands, 376 irreducible k-points): 8 s on 4 vCPUs (AMD EPYC).", "Together these used 98 vCPU-minutes."]}}